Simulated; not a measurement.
{"series": "Fluorite oxides with 1 Ba on cation sites and 1 anion vacancy, in a cell of 32 formula units, as a (001) film at -2% strain", "what_changes": "the host", "about": "These values are gathered from the members' own records, and the series may have further members that aren't given here. A pair of members is compared in the methods that have both. The methods disagree on it if two put it in opposite orders, each by more than any stated margin, and it's otherwise too close to tell if one is within that margin. Signs are counted likewise. A percentage is null where the mean size is within the margin. Agreement between methods doesn't show that they're right.", "quantities": [{"quantity": "the monoclinic (P2₁/c) phase's energy over that of the polar phase in the film's named orientation, in meV per formula unit", "methods_and_checks": ["DFT, from structures that the learned potential PET-MAD proposed. Each semilocal functional has its own relaxations, and any other method is a single point on those of r²SCAN+rVV10. A film is a bulk cell, strained from its own composition's stress-free polar phase. This phase takes its lowest orientation on that plane in r²SCAN+rVV10, while the polar one that it's set against isn't turned. The other methods mostly keep that orientation, which needn't be their lowest. The nearest checks against measurements follow, for r²SCAN+rVV10. The tetragonal phase's energy over the monoclinic's at 0 K, against the heats of that change in hot HfO2 and ZrO2: 28% too high on 2 values (mark 30%); the change is 98% off. This missed our marks. Whether the dopants with which one lab found a high remanent polarisation (Y, La, Sr, Ba, Nd, Sm and Er) favour polar over monoclinic HfO2, at 6.25%, more than those with a low one (Al, Ga, In, Mg, Co and Ni): 42 of 42 pairs go the right way. This met our marks. The order within either group wasn't tested. Which way HfO2's phases move with more Y, Sr, Ba, Mg or Ce, against experiment: 5 of 6 go the right way. This met our marks. The wrong one is Mg's."], "members": [{"member": "Hf0.5Zr0.5O2", "r²SCAN+rVV10": -15.4, "r²SCAN": -29.6, "PBEsol": -29.4, "LDA": -17.1, "HSE06": -35.9}, {"member": "HfO2", "r²SCAN+rVV10": -20.9, "r²SCAN": -35.7, "PBEsol": -34.6, "LDA": -23.5, "HSE06": -39.7}, {"member": "ZrO2", "r²SCAN+rVV10": -12.7, "r²SCAN": -26.3, "PBEsol": -26.8, "LDA": -13.5, "HSE06": -33.7}], "agreement": {"margin": 2.0, "all methods": {"on_each_member's_sign": {"agree": 3, "disagree": 0}, "on_each_pair's_order": {"agree": 3, "disagree": 0}}, "r²SCAN against r²SCAN+rVV10": {"on_each_member's_sign": {"agree": 3, "disagree": 0}, "on_each_pair's_order": {"agree": 3, "disagree": 0}, "mean_difference": -14.2, "mean_absolute_difference_as_percent_of_the_mean_size": 86.9, "mean_absolute_difference_in_changes_between_members_as_percent_of_their_mean_size": 14.6}, "PBEsol against r²SCAN+rVV10": {"on_each_member's_sign": {"agree": 3, "disagree": 0}, "on_each_pair's_order": {"agree": 3, "disagree": 0}, "mean_difference": -13.9, "mean_absolute_difference_as_percent_of_the_mean_size": 85.3, "mean_absolute_difference_in_changes_between_members_as_percent_of_their_mean_size": 4.9}, "LDA against r²SCAN+rVV10": {"on_each_member's_sign": {"agree": 3, "disagree": 0}, "on_each_pair's_order": {"agree": 3, "disagree": 0}, "mean_difference": -1.7, "mean_absolute_difference_as_percent_of_the_mean_size": 10.4, "mean_absolute_difference_in_changes_between_members_as_percent_of_their_mean_size": 22.0}, "HSE06 against r²SCAN+rVV10": {"on_each_member's_sign": {"agree": 3, "disagree": 0}, "on_each_pair's_order": {"agree": 3, "disagree": 0}, "mean_difference": -20.1, "mean_absolute_difference_as_percent_of_the_mean_size": 123.1, "mean_absolute_difference_in_changes_between_members_as_percent_of_their_mean_size": 26.8}}}, {"quantity": "the tetragonal (P4₂/nmc) phase's energy over that of the polar phase in the film's named orientation, in meV per formula unit", "methods_and_checks": ["DFT, from structures that the learned potential PET-MAD proposed. Each semilocal functional has its own relaxations, and any other method is a single point on those of r²SCAN+rVV10. A film is a bulk cell, strained from its own composition's stress-free polar phase. This phase takes its lowest orientation on that plane in r²SCAN+rVV10, while the polar one that it's set against isn't turned. The other methods mostly keep that orientation, which needn't be their lowest. The nearest checks against measurements follow, for r²SCAN+rVV10. The tetragonal phase's energy over the monoclinic's at 0 K, against the heats of that change in hot HfO2 and ZrO2: 28% too high on 2 values (mark 30%); the change is 98% off. This missed our marks. Whether the dopants with which one lab found a high remanent polarisation (Y, La, Sr, Ba, Nd, Sm and Er) favour polar over monoclinic HfO2, at 6.25%, more than those with a low one (Al, Ga, In, Mg, Co and Ni): 42 of 42 pairs go the right way. This met our marks. The order within either group wasn't tested. Which way HfO2's phases move with more Y, Sr, Ba, Mg or Ce, against experiment: 5 of 6 go the right way. This met our marks. The wrong one is Mg's."], "members": [{"member": "Hf0.5Zr0.5O2", "note": "Its own record lists a doubt. The cell that is listed as tetragonal is so only on average. It has distorted with the cell's own period, and only 52% of the Hf and Zr that could have eight bonds keep them. An undistorted tetragonal phase would lie higher.", "r²SCAN+rVV10": 42.2, "r²SCAN": 43.7, "PBEsol": 35.0, "LDA": 25.0, "HSE06": 36.8}, {"member": "HfO2", "note": "Its own record lists a doubt. The cell that is listed as tetragonal is so only on average. It has distorted with the cell's own period, and only 55% of the Hf and Zr that could have eight bonds keep them. An undistorted tetragonal phase would lie higher.", "r²SCAN+rVV10": 59.8, "r²SCAN": 61.1, "PBEsol": 50.4, "LDA": 44.1, "HSE06": 49.3}, {"member": "ZrO2", "r²SCAN+rVV10": 26.8, "r²SCAN": 29.0, "PBEsol": 22.8, "LDA": 9.2, "HSE06": 27.6}], "agreement": {"margin": 2.0, "all methods": {"on_each_member's_sign": {"agree": 3, "disagree": 0}, "on_each_pair's_order": {"agree": 3, "disagree": 0}}, "r²SCAN against r²SCAN+rVV10": {"on_each_member's_sign": {"agree": 3, "disagree": 0}, "on_each_pair's_order": {"agree": 3, "disagree": 0}, "mean_difference": 1.67, "mean_absolute_difference_as_percent_of_the_mean_size": 3.9, "mean_absolute_difference_in_changes_between_members_as_percent_of_their_mean_size": 2.7}, "PBEsol against r²SCAN+rVV10": {"on_each_member's_sign": {"agree": 3, "disagree": 0}, "on_each_pair's_order": {"agree": 3, "disagree": 0}, "mean_difference": -6.87, "mean_absolute_difference_as_percent_of_the_mean_size": 16.0, "mean_absolute_difference_in_changes_between_members_as_percent_of_their_mean_size": 16.4}, "LDA against r²SCAN+rVV10": {"on_each_member's_sign": {"agree": 3, "disagree": 0}, "on_each_pair's_order": {"agree": 3, "disagree": 0}, "mean_difference": -16.8, "mean_absolute_difference_as_percent_of_the_mean_size": 39.2, "mean_absolute_difference_in_changes_between_members_as_percent_of_their_mean_size": 5.8}, "HSE06 against r²SCAN+rVV10": {"on_each_member's_sign": {"agree": 3, "disagree": 0}, "on_each_pair's_order": {"agree": 3, "disagree": 0}, "mean_difference": -5.03, "mean_absolute_difference_as_percent_of_the_mean_size": 13.0, "mean_absolute_difference_in_changes_between_members_as_percent_of_their_mean_size": 34.2}}}, {"quantity": "the best-oriented polar phase's energy over that of the polar phase in the film's named orientation, in meV per formula unit", "methods_and_checks": ["DFT, from structures that the learned potential PET-MAD proposed. Each semilocal functional has its own relaxations, and any other method is a single point on those of r²SCAN+rVV10. A film is a bulk cell, strained from its own composition's stress-free polar phase. This phase takes its lowest orientation on that plane in r²SCAN+rVV10, while the polar one that it's set against isn't turned. The other methods mostly keep that orientation, which needn't be their lowest. The nearest checks against measurements follow, for r²SCAN+rVV10. The tetragonal phase's energy over the monoclinic's at 0 K, against the heats of that change in hot HfO2 and ZrO2: 28% too high on 2 values (mark 30%); the change is 98% off. This missed our marks. Whether the dopants with which one lab found a high remanent polarisation (Y, La, Sr, Ba, Nd, Sm and Er) favour polar over monoclinic HfO2, at 6.25%, more than those with a low one (Al, Ga, In, Mg, Co and Ni): 42 of 42 pairs go the right way. This met our marks. The order within either group wasn't tested. Which way HfO2's phases move with more Y, Sr, Ba, Mg or Ce, against experiment: 5 of 6 go the right way. This met our marks. The wrong one is Mg's."], "members": [{"member": "Hf0.5Zr0.5O2", "r²SCAN+rVV10": -22.7, "r²SCAN": -21.7, "PBEsol": -22.2, "LDA": -23.4, "HSE06": -26.4}, {"member": "HfO2", "r²SCAN+rVV10": -23.2, "r²SCAN": -22.2, "PBEsol": -22.4, "LDA": -23.5, "HSE06": -33.5}, {"member": "ZrO2", "r²SCAN+rVV10": -22.4, "r²SCAN": -21.0, "PBEsol": -21.9, "LDA": -23.3, "HSE06": -20.3}], "agreement": {"margin": 2.0, "all methods": {"on_each_member's_sign": {"agree": 3, "disagree": 0}, "on_each_pair's_order": {"agree": 0, "disagree": 0, "too_close_to_tell": 3}}, "r²SCAN against r²SCAN+rVV10": {"on_each_member's_sign": {"agree": 3, "disagree": 0}, "on_each_pair's_order": {"agree": 0, "disagree": 0, "too_close_to_tell": 3}, "mean_difference": 1.13, "mean_absolute_difference_as_percent_of_the_mean_size": 5.0, "mean_absolute_difference_in_changes_between_members_as_percent_of_their_mean_size": null}, "PBEsol against r²SCAN+rVV10": {"on_each_member's_sign": {"agree": 3, "disagree": 0}, "on_each_pair's_order": {"agree": 0, "disagree": 0, "too_close_to_tell": 3}, "mean_difference": 0.6, "mean_absolute_difference_as_percent_of_the_mean_size": 2.6, "mean_absolute_difference_in_changes_between_members_as_percent_of_their_mean_size": null}, "LDA against r²SCAN+rVV10": {"on_each_member's_sign": {"agree": 3, "disagree": 0}, "on_each_pair's_order": {"agree": 0, "disagree": 0, "too_close_to_tell": 3}, "mean_difference": -0.633, "mean_absolute_difference_as_percent_of_the_mean_size": 2.8, "mean_absolute_difference_in_changes_between_members_as_percent_of_their_mean_size": null}, "HSE06 against r²SCAN+rVV10": {"on_each_member's_sign": {"agree": 3, "disagree": 0}, "on_each_pair's_order": {"agree": 0, "disagree": 0, "too_close_to_tell": 3}, "mean_difference": -3.97, "mean_absolute_difference_as_percent_of_the_mean_size": 23.6, "mean_absolute_difference_in_changes_between_members_as_percent_of_their_mean_size": null}}}, {"quantity": "the polar phase's gap, in eV", "methods_and_checks": ["DFT, from structures that the learned potential PET-MAD proposed. Each semilocal functional has its own relaxations, and any other method is a single point on those of r²SCAN+rVV10. A film is a bulk cell, strained from its own composition's stress-free polar phase. The gap counts a defect's level. The nearest checks against measurements follow. The HSE06 gap, against a film of Hf0.5Zr0.5O2: 6% too high on 1 value (mark 10%). This met our marks."], "members": [{"member": "Hf0.5Zr0.5O2", "r²SCAN+rVV10": 4.39, "r²SCAN": 4.4, "PBEsol": 3.85, "LDA": 3.85, "HSE06": 5.48}, {"member": "HfO2", "r²SCAN+rVV10": 4.58, "r²SCAN": 4.59, "PBEsol": 4.0, "LDA": 3.98, "HSE06": 5.67}, {"member": "ZrO2", "r²SCAN+rVV10": 4.26, "r²SCAN": 4.27, "PBEsol": 3.73, "LDA": 3.73, "HSE06": 5.36}], "agreement": {"margin": 0.03, "all methods": {"on_each_member's_sign": {"agree": 3, "disagree": 0}, "on_each_pair's_order": {"agree": 3, "disagree": 0}}, "r²SCAN against r²SCAN+rVV10": {"on_each_member's_sign": {"agree": 3, "disagree": 0}, "on_each_pair's_order": {"agree": 3, "disagree": 0}, "mean_difference": 0.01, "mean_absolute_difference_as_percent_of_the_mean_size": 0.2, "mean_absolute_difference_in_changes_between_members_as_percent_of_their_mean_size": 0.0}, "PBEsol against r²SCAN+rVV10": {"on_each_member's_sign": {"agree": 3, "disagree": 0}, "on_each_pair's_order": {"agree": 3, "disagree": 0}, "mean_difference": -0.55, "mean_absolute_difference_as_percent_of_the_mean_size": 12.5, "mean_absolute_difference_in_changes_between_members_as_percent_of_their_mean_size": 15.6}, "LDA against r²SCAN+rVV10": {"on_each_member's_sign": {"agree": 3, "disagree": 0}, "on_each_pair's_order": {"agree": 3, "disagree": 0}, "mean_difference": -0.557, "mean_absolute_difference_as_percent_of_the_mean_size": 12.6, "mean_absolute_difference_in_changes_between_members_as_percent_of_their_mean_size": 21.9}, "HSE06 against r²SCAN+rVV10": {"on_each_member's_sign": {"agree": 3, "disagree": 0}, "on_each_pair's_order": {"agree": 3, "disagree": 0}, "mean_difference": 1.09, "mean_absolute_difference_as_percent_of_the_mean_size": 24.8, "mean_absolute_difference_in_changes_between_members_as_percent_of_their_mean_size": 3.1}}}, {"quantity": "the barrier to uniform reversal across the cation planes, in meV per formula unit", "methods_and_checks": ["DFT, from structures that the learned potential PET-MAD proposed. Each semilocal functional has its own relaxations, and any other method is a single point on those of r²SCAN+rVV10. A film is a bulk cell, strained from its own composition's stress-free polar phase. A barrier is its top over the starting state, so it leaves out the larger climb from any lower structure on the way. Barriers have no measured values. The nearest checks against measurements follow, for r²SCAN+rVV10. The steepest slope of a uniform reversal's energy against its polarisation, on the route where it's least, against the coercive fields along c of (111) HfO2 films with Ce, Y or Zr: 7.7 times as large on 5 values (mark 50%). This missed our marks. Films switch by nuclei and moving walls."], "members": [{"member": "Hf0.5Zr0.5O2", "r²SCAN+rVV10": 124.4, "r²SCAN": 133.8, "PBEsol": 123.9, "LDA": 123.4, "HSE06": 144.9}, {"member": "HfO2", "note": "Its own record lists a doubt. In PBEsol the band across the cation planes settled on another way than in r²SCAN+rVV10, so its top (136.3 meV per formula unit) isn't counted as this route's barrier.", "r²SCAN+rVV10": 137.8, "r²SCAN": 147.4, "LDA": 135.6, "HSE06": 154.3}, {"member": "ZrO2", "r²SCAN+rVV10": 110.7, "r²SCAN": 119.9, "PBEsol": 112.0, "LDA": 112.5, "HSE06": 135.0}], "agreement": {"margin": 2.0, "all methods": {"on_each_member's_sign": {"agree": 3, "disagree": 0}, "on_each_pair's_order": {"agree": 3, "disagree": 0}}, "r²SCAN against r²SCAN+rVV10": {"on_each_member's_sign": {"agree": 3, "disagree": 0}, "on_each_pair's_order": {"agree": 3, "disagree": 0}, "mean_difference": 9.4, "mean_absolute_difference_as_percent_of_the_mean_size": 7.6, "mean_absolute_difference_in_changes_between_members_as_percent_of_their_mean_size": 1.5}, "LDA against r²SCAN+rVV10": {"on_each_member's_sign": {"agree": 3, "disagree": 0}, "on_each_pair's_order": {"agree": 3, "disagree": 0}, "mean_difference": -0.467, "mean_absolute_difference_as_percent_of_the_mean_size": 1.3, "mean_absolute_difference_in_changes_between_members_as_percent_of_their_mean_size": 14.8}, "HSE06 against r²SCAN+rVV10": {"on_each_member's_sign": {"agree": 3, "disagree": 0}, "on_each_pair's_order": {"agree": 3, "disagree": 0}, "mean_difference": 20.4, "mean_absolute_difference_as_percent_of_the_mean_size": 16.4, "mean_absolute_difference_in_changes_between_members_as_percent_of_their_mean_size": 28.8}, "PBEsol against r²SCAN+rVV10": {"on_each_member's_sign": {"agree": 2, "disagree": 0}, "on_each_pair's_order": {"agree": 1, "disagree": 0}, "mean_difference": 0.4, "mean_absolute_difference_as_percent_of_the_mean_size": 0.8, "mean_absolute_difference_in_changes_between_members_as_percent_of_their_mean_size": 13.1}}}, {"quantity": "the barrier on the lowest free path found, in meV per formula unit", "methods_and_checks": ["DFT, from structures that the learned potential PET-MAD proposed. Each semilocal functional has its own relaxations, and any other method is a single point on those of r²SCAN+rVV10. A film is a bulk cell, strained from its own composition's stress-free polar phase. A barrier is its top over the starting state, so it leaves out the larger climb from any lower structure on the way. On a free path the rows of atoms needn't reverse in step, so its barrier depends on the cell's size. The main method is r²SCAN+rVV10. The other methods have only the saddle that is highest in the main one. Barriers have no measured values. The nearest checks against measurements follow, for r²SCAN+rVV10. The steepest slope of a uniform reversal's energy against its polarisation, on the route where it's least, against the coercive fields along c of (111) HfO2 films with Ce, Y or Zr: 7.7 times as large on 5 values (mark 50%). This missed our marks. Films switch by nuclei and moving walls."], "members": [{"member": "Hf0.5Zr0.5O2", "note": "Not every route had a reversed state to search towards.", "r²SCAN+rVV10": 29.5, "r²SCAN": 29.7, "PBEsol": 28.1, "LDA": 30.7, "HSE06": 31.6}, {"member": "HfO2", "note": "Its own record lists a doubt. In PET-MAD the free path passes through a structure 35 meV per formula unit below both polar states. The barrier that is given counts from the start, and the climb out of that structure is larger.", "r²SCAN+rVV10": 30.6, "r²SCAN": 30.9, "PBEsol": 29.2, "LDA": 31.3, "HSE06": 32.2}, {"member": "ZrO2", "note": "Not every route had a reversed state to search towards. Its own record lists a doubt. In PET-MAD the free path passes through a structure 28 meV per formula unit below both polar states. The barrier that is given counts from the start, and the climb out of that structure is larger.", "r²SCAN+rVV10": 25.7, "r²SCAN": 26.2, "PBEsol": 24.9, "LDA": 27.5, "HSE06": 29.1}], "agreement": {"margin": 2.0, "all methods": {"on_each_member's_sign": {"agree": 3, "disagree": 0}, "on_each_pair's_order": {"agree": 2, "disagree": 0, "too_close_to_tell": 1}}, "r²SCAN against r²SCAN+rVV10": {"on_each_member's_sign": {"agree": 3, "disagree": 0}, "on_each_pair's_order": {"agree": 2, "disagree": 0, "too_close_to_tell": 1}, "mean_difference": 0.333, "mean_absolute_difference_as_percent_of_the_mean_size": 1.2, "mean_absolute_difference_in_changes_between_members_as_percent_of_their_mean_size": 6.1}, "PBEsol against r²SCAN+rVV10": {"on_each_member's_sign": {"agree": 3, "disagree": 0}, "on_each_pair's_order": {"agree": 2, "disagree": 0, "too_close_to_tell": 1}, "mean_difference": -1.2, "mean_absolute_difference_as_percent_of_the_mean_size": 4.2, "mean_absolute_difference_in_changes_between_members_as_percent_of_their_mean_size": 12.2}, "LDA against r²SCAN+rVV10": {"on_each_member's_sign": {"agree": 3, "disagree": 0}, "on_each_pair's_order": {"agree": 2, "disagree": 0, "too_close_to_tell": 1}, "mean_difference": 1.23, "mean_absolute_difference_as_percent_of_the_mean_size": 4.3, "mean_absolute_difference_in_changes_between_members_as_percent_of_their_mean_size": 22.4}, "HSE06 against r²SCAN+rVV10": {"on_each_member's_sign": {"agree": 3, "disagree": 0}, "on_each_pair's_order": {"agree": 2, "disagree": 0, "too_close_to_tell": 1}, "mean_difference": 2.37, "mean_absolute_difference_as_percent_of_the_mean_size": 8.3, "mean_absolute_difference_in_changes_between_members_as_percent_of_their_mean_size": 36.7}}}, {"quantity": "the polarisation that reverses across the cation planes, in μC/cm²", "methods_and_checks": ["DFT, from structures that the learned potential PET-MAD proposed. Each semilocal functional has its own relaxations, and any other method is a single point on those of r²SCAN+rVV10. A film is a bulk cell, strained from its own composition's stress-free polar phase. The nearest checks against measurements follow, for r²SCAN+rVV10. The polarisation by the tetragonal route, against spontaneous ones inferred from Y-doped HfO2 films: 12% off on 3 values (mark 20%). This met our marks. That polarisation, against √3 times the remanent one of (111) HfO2 films with Ce, Y or Zr: 2.1 times as large on 5 values (mark 20%); the changes are 46% off; 2 of 2 go the right way. This missed our marks. A remanent value counts only the part of a film that is polar and switches."], "members": [{"member": "Hf0.5Zr0.5O2", "r²SCAN+rVV10": 62.1, "r²SCAN": 63.2, "PBEsol": 62.5, "LDA": 63.2}, {"member": "HfO2", "r²SCAN+rVV10": 63.2, "r²SCAN": 64.3, "PBEsol": 63.4, "LDA": 63.7}, {"member": "ZrO2", "r²SCAN+rVV10": 60.9, "r²SCAN": 62.1, "PBEsol": 61.5, "LDA": 62.4}], "agreement": {"margin": 0.3, "all methods": {"on_each_member's_sign": {"agree": 3, "disagree": 0}, "on_each_pair's_order": {"agree": 3, "disagree": 0}}, "r²SCAN against r²SCAN+rVV10": {"on_each_member's_sign": {"agree": 3, "disagree": 0}, "on_each_pair's_order": {"agree": 3, "disagree": 0}, "mean_difference": 1.13, "mean_absolute_difference_as_percent_of_the_mean_size": 1.8, "mean_absolute_difference_in_changes_between_members_as_percent_of_their_mean_size": 4.3}, "PBEsol against r²SCAN+rVV10": {"on_each_member's_sign": {"agree": 3, "disagree": 0}, "on_each_pair's_order": {"agree": 3, "disagree": 0}, "mean_difference": 0.4, "mean_absolute_difference_as_percent_of_the_mean_size": 0.6, "mean_absolute_difference_in_changes_between_members_as_percent_of_their_mean_size": 17.4}, "LDA against r²SCAN+rVV10": {"on_each_member's_sign": {"agree": 3, "disagree": 0}, "on_each_pair's_order": {"agree": 3, "disagree": 0}, "mean_difference": 1.03, "mean_absolute_difference_as_percent_of_the_mean_size": 1.7, "mean_absolute_difference_in_changes_between_members_as_percent_of_their_mean_size": 43.5}}}]}